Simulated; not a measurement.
{"fragment": "MoNF3", "formula": "MoNF3", "face": "β-Mo₂N(001)", "about": "Part of a network of reactions for the thermal atomic layer deposition of Mo2N on itself. The slab was cut from the crystal at rev-vdW-DF2's lattice (a = 4.244, c = 7.987 Å), and is 10.3 Å thick, with its lowest 67% of atoms held and Mo and N outermost. In rev-vdW-DF2 it had the lowest surface energy of 12 endings with the film's own formula, of 8 low-index faces that aren't polar, each in its smallest cell. In rev-vdW-DF2's tests of this slab with Cl, CO and an adatom, a finer k-mesh than the energies' moved an energy of adsorption by up to 0.03 eV (1.3%), a wider cell (where the site was the same) by 0.01 eV (0.4%), and more held layers by 0.01 eV (0.6%), where the percentages are of those energies' mean size. In rev-vdW-DF2 3.5% of the bulk crystal's phonon modes are imaginary, down to 125i cm⁻¹, so it may distort, though this slab didn't. By that functional's static energies this ending would take up more N wherever the film is stable, so a lone fragment here binds to a face that would probably be partly covered. Vibrations are taken on a rigid slab, so by the reduced mass the stretch of a bond to one of its N, other than H's, can be a quarter or more too low. The film is taken to be this form of the crystal, though it may grow in another, or be amorphous.", "method": "Plane-wave PAW DFT. rev-vdW-DF2 made the structures and vibrations, from starts that learned potentials proposed, and r²SCAN+rVV10, optB88-vdW and RPBE are single points on those structures. optB88-vdW is close kin to rev-vdW-DF2, so their agreement shows little, and RPBE has no dispersion, so it binds large fragments too weakly. A star marks what is adsorbed. Each fragment is alone in its cell on a clean face, where a film that grows is crowded and rough. Energies are electronic, with no zero-point energy unless they say so. The slab is Mo72N36, with its lowest 72 atoms held, in a cell of 1.08 nm² by 27.5 Å, with a dipole correction. Its k-mesh is 2×2 shifted for structures and 3×3 shifted for energies, which are extrapolated from a Gaussian smearing of 0.2 eV. Each energy had a search for lower electronic states. rev-vdW-DF2's also tested for a magnet, and the other methods have spin only where it found one. Free molecules and solids were relaxed in rev-vdW-DF2 too, in cells and meshes of their own, and each method has one cutoff for them and the slab. Atoms count as bonded within 1.22 times the sum of their covalent radii plus 0.1 Å, and hollows of different stacking aren't told apart. Wavenumbers are with the slab held still, so by the reduced mass the stretch of a bond to one of its atoms is too low, by up to about half where that atom is much the lighter.", "search": "The learned potential PET-MAD relaxed 112 starts, which were made by docking it at random sites. It then tried 96 changes to the lowest. Another learned potential relaxed 144 more starts. DFT relaxed 3 of the proposed structures.", "known_errors": ["Against 9 binding energies of H, O and small molecules on Ru, Rh and Ir, derived from measurements, the mean absolute error was 0.33 eV (29% of the mean size) in rev-vdW-DF2, 0.49 (43%) in r²SCAN+rVV10, 0.33 (29%) in optB88-vdW and 0.29 (25%) in RPBE. In rev-vdW-DF2, all of them were too strong. RPBE's error is mostly that of NH₃ and two alkanes, which it binds too weakly or not at all. In rev-vdW-DF2, 7 differences between them of over 0.2 eV (0.61 on average) were 25% off, and 100% had the right sign. So rev-vdW-DF2 missed our pass mark (0.2 eV and 25%, with differences under 50% off and 85% right in sign). Trends between faces are barely tested. No measured case had a halogen, a precursor or a large ligand, or was on Mo or a compound.", "In all 26 whole reactions that were checked against tabulated enthalpies (of metal halides, carbonyls and RuO₄), all four methods put the way from the gaseous precursor to the film too far uphill, by a mean 1.6 to 1.9 eV a molecule (47% to 57% of the mean size). Their spread doesn't show this error, and how it's shared among the steps is unknown.", "A random 75 early fragments were searched again, about three times as hard and from another seed. In rev-vdW-DF2 that found a state over 0.1 eV lower (3% of a mean formation energy) in 6 of them, by at most 0.8 eV. The larger ones among them had had about 50 to 65 starts on PET-MAD, where later ones have 112."], "first_starts_that_became_something_else_on_PET-MAD": {"MoNF2* + F*": 6}, "formation_energy_eV": {"reaction": "Mo(solid) + 3 HF(g) + NH3(g) → MoNF3* + 3 H2(g)", "rev-vdW-DF2": -4.2, "r²SCAN+rVV10": -4.72, "optB88-vdW": -4.61, "RPBE": -2.93, "range": "1.79 eV, 43% of their mean size (0.52 eV without RPBE)", "signs": "agree"}, "in_rev-vdW-DF2": {"bonded": "Mo to 4 Mo; F to 1 Mo (×3); N to 1 Mo", "bonds_to_the_slab_Å": {"Mo1–Mo(s)": [2.72, 2.78, 2.78, 2.96], "F2–Mo(s)": [2.1], "F3–Mo(s)": [2.1], "F4–Mo(s)": [2.1], "N5–Mo(s)": [2.02]}, "own_bonds_Å": {"Mo1–F2": 2.04, "Mo1–F3": 2.04, "Mo1–F4": 2.19, "Mo1–N5": 1.75}, "bader_charge_e": -1.55, "bader_charges_e": {"Mo1": 1.49, "F2": -0.68, "F3": -0.68, "F4": -0.71, "N5": -0.97}, "work_function_eV": {"clean": 4.15, "with_it": 4.65}, "d_band_centre_of_the_bonded_atoms_when_clean_eV": -0.3, "largest_move_of_a_slab_atom_Å": 0.13, "wavenumbers_cm-1": "116 122 167 196 210 222 265 312 340 346 404 452 467 479 832", "poses_and_their_eV_above_it_on_the_structures_mesh": [["Mo to 4 Mo; F to 1 Mo (×3); N to 1 Mo", 0.0], ["Mo to 4 Mo; F to 1 Mo (×3); N to 1 Mo", 0.26], ["Mo to 4 Mo; F to 1 Mo (×2); N to 1 Mo", 0.44]], "structure_Å": "Mo1 0.00 0.00 1.67; F2 -1.58 1.27 1.88; F3 1.27 -1.59 1.88; F4 -1.55 -1.54 1.85; N5 1.24 1.23 1.79; Mo(s) -1.59 -1.58 -0.25; Mo(s) 1.38 1.38 -0.22; Mo(s) -1.55 1.33 -0.22; Mo(s) 1.32 -1.56 -0.22"}, "run_times": ["a search for a fragment's poses with the learned potential PET-MAD (113 atoms): 1,070 s on 16 vCPUs (AMD EPYC).", "relaxations with a learned potential, and not DFT (113 atoms): 23 s on one shared H100.", "rev-vdW-DF2 relaxation of a slab, 4 runs (108 to 113 atoms): 56 to 297 s each on 16 vCPUs (AMD EPYC, Intel Xeon).", "rev-vdW-DF2 single point on a slab, with a search for lower electronic states, 3 runs (108 to 113 atoms): 31 to 1,768 s each on 16 vCPUs (AMD EPYC, Intel Xeon).", "r²SCAN+rVV10 single point on a slab, with a search for lower electronic states, 2 runs (108 to 113 atoms): 227 to 806 s each on 16 vCPUs (AMD EPYC, Intel Xeon).", "optB88-vdW single point on a slab, with a search for lower electronic states, 2 runs (108 to 113 atoms): 95 to 137 s each on 16 vCPUs (Intel Xeon).", "RPBE single point on a slab, with a search for lower electronic states, 2 runs (108 to 113 atoms): 61 to 122 s each on 16 vCPUs (AMD EPYC, Intel Xeon).", "rev-vdW-DF2 force constants of an adsorbate by finite differences in the DFT code (113 atoms): 767 s on 16 vCPUs (Intel Xeon)."]}